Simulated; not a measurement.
{"formula": "Tl3ZrF7", "space_group": "R3m", "property": "effective masses", "method": {"name": "r²SCAN without spin–orbit coupling or phonons, as the bare bands' conductivity masses, averaged over each edge's carriers at 300 K", "program": "The DFT code and BoltzTraP2 26.3.1", "known_error": "We have no test on bands as narrow as its holes', whose masses depend strongly on the functional, and whose real carriers often hop as small polarons, while in our tests the electrons' masses of 12 semiconductors were 8% off HSE06's."}, "notes": ["A carrier's mass is the harmonic mean over directions.", "The distance to the next band is the least at one k-point, among the states within 0.1 eV of the edge.", "Spin–orbit coupling on its heavy atoms can change the masses markedly.", "Coordinates of k are in the reciprocal axes of the conventional cell.", "The remaining notes are on the crystal's structure and ground state.", "The gap of a halide in r²SCAN is typically 25 to 35% too narrow, by our tests.", "With spin–orbit coupling a gap in r²SCAN is usually too narrow, so it needn't be nearer the real one than the gap without."], "values": {"electron_mass_mₑ": 0.78, "electron_masses_by_direction_mₑ": {"in the ab plane": 0.67, "along c": 1.1}, "electron_density_of_states_mass_mₑ": 0.8, "effective_density_of_conduction_states_at_300_K_per_cm3": 1.8e+19, "conduction_bottom_at": "zone-boundary point k = (0, 0, 1.5)", "distance_to_the_next_conduction_band_eV": 1.8, "hole_mass_mₑ": 3.3, "hole_masses_by_direction_mₑ": {"in the ab plane": 2.5, "along c": 8.3}, "hole_density_of_states_mass_mₑ": 6.6, "effective_density_of_valence_states_at_300_K_per_cm3": 4.3e+20, "valence_top_at": "zone-boundary point k = (0.5, 0, 0.5)", "distance_to_the_next_valence_band_eV": 0.17}, "structure": {"cell": {"a": 8.098, "c": 10.98}, "sites": [["Tl", "9b", 0.1566, 0.8434, 0], ["Zr", "3a", 0, 0, 0.6276], ["F", "3a", 0, 0, 0.4326], ["F", "9b", 0.1135, 0.8865, 0.7455], ["F", "9b", 0.1901, 0.8099, 0.2421]], "relaxed_in": "r²SCAN", "starting_structure": "a calculated one from the Alexandria database"}, "ground_state": {"method": "r²SCAN", "program": "dft", "energy_above_hull_meV_per_atom": 5, "magnetic_order": "none"}, "run_times": {"this_property": ["r²SCAN single point with band energies (11 atoms, 54 k-points, bands at 35 k-points): 12 s on 4 vCPUs (Intel Xeon).", "r²SCAN single point with band energies, 4 runs (11 atoms, 54 k-points): from 7 s (bands at 167 k-points) to 20 s (bands at 320 k-points) on 16 vCPUs, summing to 49 s.", "BoltzTraP2, band interpolation and Boltzmann transport (11 atoms, 3 bands, 378 irreducible k-points): 5 s on 4 vCPUs (AMD EPYC).", "Together these used 14 vCPU-minutes."]}}